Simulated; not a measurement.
{"material": "amorphous Si₇₃La₁₅Ba₁₂ oxide", "family": "silicate glasses and oxynitrides", "design": {"base": "Si", "second": "La", "second_percent": 15, "third": "Ba", "third_percent": 12, "fourth": null, "fourth_percent": 0, "nitrogen": 0}, "nominal_atomic_percent": {"Ba": 4.28, "La": 5.35, "O": 64.35, "Si": 26.02}, "method": "One cell of this glass, which learned potentials quenched from the melt and DFT then relaxed. One cell's values scatter about the glass's. Springs kept the hot anions from pairing. So fast a quench leaves more disorder than a real glass has, and the composition may really crystallise or unmix. VASP then calculated the cells in r²SCAN+rVV10 at one k-point, without spin. A cell counts as relaxed if no force is over 0.15 eV/Å. A learned potential proposes how the ions follow a strain or a field, and directions in which it slides are pinned. That can leave one cell's modulus a fifth too high. The moduli are Voigt's averages, an upper bound. Neighbours are counted within 1.32 times the cation's usual distance to its three nearest anions, and their means are over the cations. The mean bond length averages each kind of bond's median. The formation energy is from the elements' crystals and molecules, whose runs had their own cutoff and k-meshes, with no correction. The electrons' responses are plain r²SCAN's. The spectrum is of independent electrons on a finer mesh, with the empty bands raised by HSE06's shift. Tauc's line is fitted where α is 30,000 to 200,000 per cm, and no gap is given where it ends well below the cells' lowest transitions. The index is at 633 nm, from ε∞ in a finite field, with that spectrum's dispersion.", "check_against_measurements": {"summary": "Against measurements on dense films and bulk glasses of oxides and oxynitrides, this method's mean error, and its root-mean-square error in a change, were: density 1% low and 5% (45 cases); Young's modulus 18% low and 21% (29 cases); index 1% high and 3% (34 cases); dielectric constant κ 3% low and 37% (76 cases); Tauc gap 13% low and 23% (31 cases, and 1 with no value). Over amorphous materials of all sorts, they were 1% high and 2% for 50 bond lengths, and 1% high and 13% for 53 coordination numbers. No formation energy or thermal conductivity was compared.", "properties": {"density": {"bar": "met", "least_change_taken_as_resolved": "12%"}, "Young's modulus": {"bar": "missed, with an error in a change of 21% (23% among films), against a bar of 11% and 64% for predicting no change", "least_change_taken_as_resolved": "26%"}, "refractive index": {"bar": "missed, with an error in a change of 4.1% among films, against a bar of 3.5% and 19% for predicting no change", "least_change_taken_as_resolved": "7%"}, "dielectric constant κ": {"bar": "missed, with an error in a change of 37% (45% among films), against a bar of 15% and 90% for predicting no change", "least_change_taken_as_resolved": "57%"}, "Tauc gap": {"bar": "missed, with an error in a change of 23%, against a bar of 9% and 39% for predicting no change", "least_change_taken_as_resolved": "26%"}, "mean bond length": {"bar": "missed, with an error in a change of 2.7% among films, against a bar of 2% and 22% for predicting no change", "least_change_taken_as_resolved": "4%"}, "mean coordination number": {"bar": "missed, with an error in a change of 13% (15% among films), against a bar of 10% and 69% for predicting no change", "least_change_taken_as_resolved": "17%"}}}, "atoms_in_the_cell": {"Ba": 5, "La": 4, "O": 63, "Si": 26}, "density_g_per_cm3": 3.199, "youngs_modulus_gpa": 50.721, "mean_coordination": 4.629, "mean_bond_length_angstrom": 1.982, "formation_energy_ev_per_atom": -3.098, "static_dielectric_constant": 6.82, "refractive_index": 1.578, "tauc_gap_ev": 6.514, "bulk_modulus_gpa": 32.199, "shear_modulus_gpa": 20.494, "electronic_dielectric_constant": 2.458, "hse06_gap_between_levels_at_gamma_ev": 4.73, "failures": [], "structure_from_the_learned_potential": {"cubic_cell_side_angstrom": 11.562, "positions_angstrom": {"Ba": [[9.672, 2.294, 6.328], [1.82, 2.326, 0.756], [5.493, 4.205, 6.466], [10.449, 9.702, 6.9], [2.139, 5.752, 11.038]], "La": [[2.13, 9.102, 8.574], [11.143, 11.416, 3.205], [9.854, 2.657, 10.213], [5.748, 6.865, 2.315]], "O": [[3.585, 10.511, 9.717], [9.646, 10.681, 1.652], [6.957, 7.954, 7.161], [10.784, 6.272, 10.282], [11.294, 8.483, 4.487], [1.153, 8.771, 1.659], [8.836, 8.041, 5.337], [10.078, 6.275, 3.968], [10.002, 0.148, 10.206], [3.504, 7.254, 1.479], [3.532, 2.721, 2.852], [10.741, 6.073, 1.385], [1.874, 1.806, 7.561], [8.095, 2.786, 1.006], [0.379, 0.946, 5.416], [7.89, 2.598, 3.651], [0.091, 7.682, 8.242], [0.543, 10.645, 11.425], [7.462, 0.887, 5.628], [5.441, 2.175, 4.532], [1.413, 8.259, 10.662], [2.743, 4.708, 4.338], [0.782, 1.297, 10.068], [0.92, 3.496, 5.737], [7.982, 4.495, 6.297], [4.923, 5.02, 3.175], [9.367, 4.295, 2.573], [3.499, 9.593, 2.49], [2.96, 1.793, 5.256], [5.188, 1.063, 10.418], [5.709, 10.11, 11.246], [11.302, 2.958, 8.461], [7.694, 1.242, 9.793], [5.765, 2.581, 8.271], [7.9, 10.193, 9.725], [2.183, 7.71, 3.77], [7.061, 0.077, 3.434], [9.915, 5.646, 7.817], [6.602, 8.016, 9.835], [6.947, 9.783, 5.359], [0.437, 10.59, 8.757], [0.32, 4.573, 3.4], [9.083, 0.1, 7.783], [6.701, 5.27, 1.055], [6.363, 7.298, 4.552], [7.353, 5.807, 8.542], [9.378, 10.816, 4.728], [8.657, 3.47, 8.561], [3.724, 11.542, 0.669], [6.559, 3.402, 10.669], [1.776, 0.173, 2.387], [7.869, 8.867, 0.502], [2.148, 3.467, 9.742], [1.692, 8.714, 6.239], [9.192, 8.338, 2.675], [11.313, 4.022, 11.508], [9.067, 7.824, 8.819], [8.845, 4.829, 11.222], [2.67, 4.631, 1.559], [10.497, 8.62, 0.282], [10.213, 1.813, 2.468], [4.197, 0.275, 3.336], [0.915, 6.215, 5.461]], "Si": [[6.238, 2.104, 9.686], [10.379, 5.331, 11.533], [7.803, 11.015, 4.803], [8.601, 11.557, 9.272], [4.526, 11.189, 10.82], [7.193, 8.185, 5.561], [8.94, 2.756, 2.406], [1.498, 1.939, 5.979], [7.428, 4.129, 0.259], [3.257, 11.153, 2.19], [9.306, 9.198, 1.257], [7.488, 7.421, 8.598], [6.875, 1.501, 4.215], [7.012, 9.318, 10.745], [10.427, 6.852, 8.781], [3.491, 4.39, 2.898], [0.061, 11.394, 10.07], [3.961, 1.697, 4.013], [1.219, 2.501, 8.894], [1.198, 4.771, 4.768], [1.19, 7.79, 5.049], [9.825, 7.841, 4.072], [10.564, 5.295, 2.814], [2.585, 8.267, 2.294], [0.515, 9.024, 0.178], [8.476, 4.845, 7.768]]}}, "structure_relaxed_by_dft": {"cubic_cell_side_angstrom": 11.565, "positions_angstrom": {"Ba": [[9.64, 2.291, 6.344], [1.88, 2.339, 0.708], [5.586, 4.337, 6.248], [10.484, 9.696, 6.88], [2.247, 5.768, 11.028]], "La": [[2.142, 9.123, 8.557], [11.146, 11.474, 3.243], [9.805, 2.636, 10.24], [5.794, 6.802, 2.425]], "O": [[3.574, 10.537, 9.731], [9.742, 10.674, 1.635], [7.05, 8.089, 7.242], [10.879, 6.206, 10.294], [11.312, 8.499, 4.459], [1.172, 8.669, 1.616], [8.856, 8.049, 5.344], [10.088, 6.291, 3.976], [9.996, 0.139, 10.168], [3.593, 7.227, 1.526], [3.524, 2.698, 2.888], [10.757, 6.041, 1.401], [1.848, 1.794, 7.595], [8.085, 2.823, 1.002], [0.3, 0.932, 5.483], [7.67, 2.681, 3.616], [0.124, 7.683, 8.244], [0.54, 10.597, 11.391], [7.48, 0.861, 5.588], [5.363, 2.084, 4.632], [1.432, 8.227, 10.633], [2.723, 4.69, 4.357], [0.768, 1.291, 10.098], [0.905, 3.493, 5.774], [8.062, 4.517, 6.277], [4.946, 4.948, 3.266], [9.294, 4.33, 2.633], [3.48, 9.611, 2.384], [2.86, 1.709, 5.248], [5.183, 1.11, 10.308], [5.732, 10.186, 11.22], [11.263, 2.927, 8.485], [7.687, 1.241, 9.709], [5.82, 2.689, 8.172], [7.905, 10.189, 9.695], [2.219, 7.733, 3.767], [7.031, 0.078, 3.399], [9.943, 5.661, 7.837], [6.644, 8.008, 9.895], [6.924, 9.755, 5.278], [0.442, 10.613, 8.725], [0.285, 4.533, 3.43], [9.084, 0.064, 7.729], [6.637, 5.276, 0.999], [6.366, 7.193, 4.726], [7.368, 5.846, 8.502], [9.365, 10.76, 4.679], [8.657, 3.5, 8.582], [3.763, 0.069, 0.644], [6.594, 3.406, 10.62], [1.755, 0.185, 2.325], [7.883, 8.936, 0.516], [2.112, 3.48, 9.756], [1.688, 8.738, 6.218], [9.187, 8.341, 2.669], [11.273, 3.939, 0.011], [9.128, 7.808, 8.929], [8.846, 4.873, 11.231], [2.705, 4.637, 1.583], [10.503, 8.573, 0.265], [10.053, 1.822, 2.665], [4.158, 0.242, 3.332], [0.916, 6.228, 5.443]], "Si": [[6.253, 2.147, 9.584], [10.408, 5.299, 11.55], [7.797, 10.994, 4.748], [8.599, 11.55, 9.222], [4.541, 11.253, 10.784], [7.225, 8.185, 5.618], [8.825, 2.804, 2.462], [1.442, 1.922, 6.022], [7.422, 4.155, 0.22], [3.246, 11.178, 2.132], [9.342, 9.199, 1.249], [7.551, 7.452, 8.653], [6.804, 1.48, 4.219], [7.024, 9.358, 10.758], [10.486, 6.839, 8.818], [3.494, 4.361, 2.936], [0.056, 11.385, 10.059], [3.901, 1.645, 4.045], [1.184, 2.491, 8.922], [1.176, 4.76, 4.789], [1.201, 7.802, 5.029], [9.838, 7.858, 4.067], [10.546, 5.281, 2.834], [2.617, 8.248, 2.274], [0.522, 8.978, 0.15], [8.504, 4.867, 7.77]]}}, "run_times": ["melt and quench on the learned potential PET-MAD-S 1.6 (with VASP's single points, to correct its pressure), 6 runs (98 to 101 atoms): 6,065 to 8,910 s each on 4 vCPUs (AMD EPYC).", "r²SCAN+rVV10 relaxation in VASP, 6 runs (98 to 101 atoms): 272 to 2,309 s each on 16 vCPUs (AMD EPYC, Intel Xeon).", "r²SCAN response to a field in VASP, 4 runs (98 to 101 atoms): 1,168 to 2,455 s each on 16 vCPUs (AMD EPYC, Intel Xeon).", "r²SCAN response to a field in VASP (again, by damped steps, as the Born charges had missed their sum rule), 2 runs (101 atoms): 1,863 to 2,414 s each on 16 vCPUs (AMD EPYC).", "r²SCAN+rVV10 force constants in VASP, 4 runs (98 to 101 atoms): 621 to 1,215 s each on 16 vCPUs (AMD EPYC, Intel Xeon).", "r²SCAN+rVV10 elastic constants in VASP, 6 runs (98 to 101 atoms): 965 to 2,016 s each on 16 vCPUs (AMD EPYC, Intel Xeon).", "HSE06 levels in VASP, 4 runs (98 to 101 atoms): 299 to 773 s each on 16 vCPUs (AMD EPYC, Intel Xeon).", "r²SCAN optical spectrum in VASP, 4 runs (98 to 101 atoms): 415 to 1,480 s each on 16 vCPUs (AMD EPYC, Intel Xeon)."]}